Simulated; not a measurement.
{"formula": "GaAl3N4", "space_group": "Cm", "property": "doping limits", "method": {"name": "r²SCAN supercells of the charged native defects, at one k-point, corrected for their size, and set against HSE06's band edges", "program": "VASP 6.6.1, with our DFT code for the band edges and the permittivity, and pydefect 0.10.1 for the correction", "known_error": "Where two crystals' limits differed by 0.75 eV or more, the one with the lower value had reached the higher measured carrier density in 26 of 26 p-type pairs, mostly against three oxides, and 36 of 47 n-type ones, and in wide gaps the limits can be too hopeful by 0.7 eV or more."}, "notes": ["The limits are from vacancies of Ga, Al and N; interstitial Ga, Al and N; the antisites N on Ga, N on Al, Ga on N, Al on N and Ga on Al. Of the sites of N, only three were calculated. Net charges are in brackets, with any spin. With its electrons paired, each is taken at its usual charges, or, if it has none, at growing charges of both signs, up to one that is too great for it, and beyond 4 only as far as its ions' full charges lead. Unpaired electrons are tried where one of those states has a level for them. A listed state needn't be the defect's stable one anywhere in the gap, and at a high charge may include carriers that the host traps beside it. The supercell has 64 atoms, and its images lie 9.7 Å apart. There, at one mean-value k-point, away from Γ, VASP relaxed 182 defect structures with PBEsol, and then, with r²SCAN, each defect's best at each charge that it held. A relaxation stops, often at its first step in the second functional, once it is predicted to gain under 4 meV more in the first or 8 meV in the second, and that gain is counted. One that runs out of steps may have up to 50 meV left. The size correction (after Kumagai and Oba) uses a static permittivity of 8.1 to 9.4 by axis.", "A limit is the Fermi level at which the first of these native defects costs nothing, and says nothing of whether a dopant dissolves or is shallow.", "The remaining notes are on the crystal's structure and ground state.", "The gap in r²SCAN is typically 20 to 30% too narrow, by our tests."], "caution": "Some of these results are doubtful; see the notes after them.", "values": {"host_band_gap_eV": 4.89, "p_type_limit_above_valence_band_eV": 0.39, "n_type_limit_below_conduction_band_eV": -0.05, "growth_for_these_limits": "the best for each doping"}, "structure": {"cell": {"a": 11.437, "b": 3.125, "c": 5.41, "beta": 118.23}, "sites": [["Ga", "2a", 0, 0, 0], ["Al", "2a", 0.2479, 0, 0.5825], ["Al", "2a", 0.4992, 0, 0.4999], ["Al", "2a", 0.7503, 0, 0.0836], ["N", "2a", 0.1937, 0, 0.1936], ["N", "2a", 0.4357, 0, 0.7633], ["N", "2a", 0.6886, 0, 0.6899], ["N", "2a", 0.9389, 0, 0.2791]], "relaxed_in": "r²SCAN", "starting_structure": "an ordered model of a disordered alloy, made by putting other elements into a structure from the Materials Project or the Crystallography Open Database and relaxing it with the learned potential PET-OMat"}, "ground_state": {"method": "r²SCAN", "program": "our DFT code", "energy_above_hull_meV_per_atom": 5, "magnetic_order": "none"}, "notes_on_the_results": {"notes": ["Aligned by the mean electrostatic potential, HSE06's valence-band top lies 0.64 eV below r²SCAN's, and its conduction-band bottom 0.14 eV above r²SCAN's, whose gap is 4.12 eV with the supercell's settings. The chemical potentials are bounded by the crystal's competing phases, calculated in our DFT code with r²SCAN at 0 K, and by N₂ at 1000 K and 1 bar, with free energies from CODATA and the NIST-JANAF tables. Any lower form of its own formula is ignored. These energies put the crystal 5 meV per atom above its competing phases of other formulas, which is within the functional's error, so it is taken as level with them, which narrows the chemical potentials' range or fixes them.", "p-type limit: 0.39 eV, counted from the valence-band top into the gap. With the Fermi level there, the N vacancy (3+) costs nothing. This is with chemical potentials, counted from the elements at 0 K, of −0.28 eV for Ga, −2.23 eV for Al and −1.03 eV for N, in equilibrium with N₂ gas at 1000 K and 1 bar, solid AlN from the Materials Project and solid GaN from the Materials Project.", "In that growth, with the Fermi level at the valence-band top, the formation energies, in the order in which the donors would pin it, are −1.16 eV for the N vacancy (3+), −0.53 eV for the N vacancy (2+, spin 1/2), −0.65 eV for Ga on N (4+), 0.05 eV for interstitial Al (3+), 0.19 eV for Al on N (4+), 0.48 eV for Ga on N (5+, spin 1/2), 0.98 eV for Al on N (5+, spin 1/2), 0.20 eV for the N vacancy (+), 0.76 eV for interstitial Ga (3+), 1.85 eV for Ga on N (6+), 2.10 eV for Al on N (6+), 1.70 eV for Ga on N (3+, spin 1/2), 2.86 eV for interstitial N (3+), 2.86 eV for Al on N (3+, spin 1/2), 3.06 eV for interstitial N (2+, spin 1/2), 3.39 eV for interstitial Ga (2+, spin 1/2), 3.57 eV for Ga on N (2+), 4.36 eV for interstitial Al (2+, spin 1/2), 5.62 eV for N on Ga (2+), 5.66 eV for Al on N (2+), 5.75 eV for N on Al (2+), 3.72 eV for interstitial N (+, spin 1), 5.68 eV for Ga on N (+, spin 1/2), 6.09 eV for interstitial Ga (+), 6.68 eV for N on Ga (+, spin 1/2), 6.83 eV for N on Al (+, spin 1/2) and 8.87 eV for Al on N (+, spin 1/2). Where a defect costs more at a greater charge, by these energies it never takes that charge with the Fermi level in the gap. Around the N vacancy (3+), its 2 nearest Al (at first 1.89 Å away) move by 0.4 to 0.6 Å outwards, and its 2 nearest Ga (at first 1.93 Å away) move about 0.35 Å outwards.", "n-type limit: −0.05 eV, counted from the conduction-band bottom into the gap, and so inside the band. Only with the Fermi level there would the Al vacancy (3−) cost nothing. In a gap this wide, the error in that edge leaves it open whether n-type doping is hindered. This is with chemical potentials, counted from the elements at 0 K, of 0.00 eV for Ga, −1.96 eV for Al and −1.31 eV for N, in equilibrium with elemental Ga, solid AlN from the Materials Project and solid GaN from the Materials Project.", "In that growth, with the Fermi level at the conduction-band bottom, the formation energies, in the order in which the acceptors would pin it, are 0.14 eV for the Al vacancy (3−), 0.43 eV for the Ga vacancy (3−), 2.17 eV for the Al vacancy (2−, spin 1/2), 2.24 eV for the Ga vacancy (2−, spin 1/2), 7.62 eV for N on Al (6−), 7.66 eV for N on Ga (6−), 3.87 eV for the N vacancy (3−), 5.16 eV for the N vacancy (4−, spin 1/2), 5.25 eV for N on Ga (4−), 6.85 eV for N on Al (5−, spin 1/2), 6.97 eV for N on Ga (5−, spin 1/2), 4.19 eV for interstitial N (3−), 5.75 eV for N on Al (4−), 4.79 eV for N on Al (3−, spin 1/2), 3.29 eV for the N vacancy (2−, spin 1/2), 4.99 eV for N on Ga (3−, spin 1/2), 7.64 eV for Ga on N (4−), 7.00 eV for Ga on N (3−, spin 1/2), 4.97 eV for interstitial N (2−, spin 1/2), 11.17 eV for Al on N (4−), 5.82 eV for Ga on N (2−), 3.18 eV for the N vacancy (−), 6.46 eV for N on Al (2−), 6.82 eV for N on Ga (2−), 10.66 eV for Al on N (3−, spin 1/2), 3.78 eV for interstitial N (−), 9.66 eV for Al on N (2−), 6.44 eV for Ga on N (−, spin 1/2), 7.40 eV for N on Al (−, spin 1/2), 7.68 eV for N on Ga (−, spin 1/2) and 10.05 eV for Al on N (−, spin 1/2). Where a defect costs more at a greater charge, by these energies it never takes that charge with the Fermi level in the gap. Around the Al vacancy (3−), its 4 nearest N (at first 1.90 Å away) move about 0.25 Å outwards.", "HSE06 often falls short in a gap this wide. DD-RSH-CAM, a hybrid whose exact exchange follows the crystal's screening in r²SCAN, puts the band edges 5.7 eV apart, by our DFT code and without spin–orbit coupling. With its edges in place of HSE06's, the same defects would give a p-type limit of 0.95 eV and an n-type limit of 0.15 eV. In our tests on four oxides and nitrides, published n-type limits lay within about 0.2 eV of DD-RSH-CAM's, and three p-type ones between the two hybrids'.", "N on Ga (4+), N on Ga (3+), N on Al (4+) and N on Al (3+) are left out, since each doesn't hold that charge here, and takes electrons from the valence band or from distant atoms. Ga on Al (2−) and Ga on Al (−) are left out, since each doesn't hold that charge here, and gives electrons to the conduction band or to distant atoms. Whether a defect holds a charge was tested only in PBEsol or r²SCAN, so a state that is left out might be held with the Fermi level between r²SCAN's band edge and HSE06's. Both limits lie beyond r²SCAN's own band edges, so such a state could pin the Fermi level sooner. A hole or an electron in a wide orbital that is made of a band's own states is taken to move with that band's edge from r²SCAN to HSE06. The formation energies above include that change, which is 0.14 eV for interstitial Al (2+, spin 1/2).", "Another form of this crystal is 3 meV per atom lower, so this one may be unstable to a distortion that this supercell can't hold."]}, "run_times": {"this_property": ["Our DFT code, r²SCAN single point (8 atoms, 120 k-points): 4 s on 4 vCPUs (Intel Xeon 6975P-C).", "Our DFT code, HSE06 single point (8 atoms, 72 k-points): 10 s on 16 vCPUs (AMD EPYC).", "Our DFT code, r²SCAN single point with band energies (8 atoms, 243 k-points, bands at 4 k-points): 7 s on 4 vCPUs (AMD EPYC 9R45).", "Our DFT code, r²SCAN DFPT Γ-point phonons, permittivity and Born charges with their ground state (8 atoms, 120 k-points, further k-points of its own for the field's response): 43 s on 4 vCPUs (Intel Xeon Platinum 8488C).", "pydefect, finite-size charge corrections, 241 runs: 1 to 4 s each on 4 vCPUs, summing to 8.4 min.", "Our DFT code, r²SCAN DFPT permittivity and Born charges with their ground state (8 atoms, 120 k-points, further k-points of its own for the field's response): 10 s on 4 vCPUs (AMD EPYC 9R45).", "Our DFT code, RPA@r²SCAN dielectric matrix at one q-point with its ground state (8 atoms, 9 k-points, 765 empty bands, 150 eV screening cutoff): 15 s on 4 vCPUs (Intel Xeon).", "Our DFT code, DD-RSH-CAM single point (8 atoms, 72 k-points): 17 s on 16 vCPUs (AMD EPYC).", "Its runs, timed or not, include those on the perfect crystal, and any on an element, but not those behind its hull of competing phases."]}}